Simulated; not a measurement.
{"formula": "C12H14AgF6N6P", "space_group": "C2/c", "property": "electric field gradients and quadrupole couplings", "method": {"name": "r²SCAN+rVV10", "program": "dft", "known_error": "In our tests on 74 crystals, 83 quadrupole couplings of various elements lay typically 10% from the measured ones, and within 25% four times in five, though small ones can be far off."}, "notes": ["The gradients are for atoms at rest. Vzz is the tensor's principal value of largest size. A coupling is the size of eQVzz/h, for the isotope's tabulated quadrupole moment Q (Stone, IAEA, INDC(NDS)-0833, 2021). A site's number counts its element's sites in the structure's order.", "Our tests had no ²H, and no ¹⁴N in a molecule. Where water or a CH₃, NH₃ or NH₄ group turns, a measured coupling is an average, and can be far smaller.", "The remaining notes are on the crystal's structure and ground state.", "r²SCAN+rVV10 puts Cu's and Ag's filled d levels too high, so such a compound's gap is typically 0.6 to 1.1 eV too narrow, and can close."], "structure": {"cell": {"a": 15.405, "b": 6.418, "c": 15.743, "beta": 106.89}, "sites": [["Ag", "4c", 0.25, 0.25, 0], ["C", "8f", 0.0322, 0.0575, 0.4277], ["C", "8f", 0.0562, 0.1459, 0.0621], ["C", "8f", 0.1524, 0.1563, 0.5619], ["C", "8f", 0.1632, 0.3513, 0.5248], ["C", "8f", 0.2227, 0.0644, 0.3485], ["C", "8f", 0.2363, 0.2546, 0.3125], ["P", "4e", 0, 0.5687, 0.25], ["N", "8f", 0.0949, 0.0073, 0.5143], ["N", "8f", 0.2028, 0.1074, 0.6444], ["N", "8f", 0.2256, 0.4856, 0.5696], ["H", "8f", 0.0174, 0.0873, 0.8901], ["H", "8f", 0.0438, 0.2899, 0.0232], ["H", "8f", 0.063, 0.1622, 0.3906], ["H", "8f", 0.1041, 0.1779, 0.1264], ["H", "8f", 0.1227, 0.3998, 0.4596], ["H", "8f", 0.1722, 0.0467, 0.8131], ["H", "8f", 0.1955, 0.2975, 0.2463], ["F", "4e", 0, 0.317, 0.25], ["F", "4e", 0, 0.8202, 0.25], ["F", "8f", 0.0559, 0.4323, 0.6774], ["F", "8f", 0.0947, 0.4298, 0.8298]], "relaxed_in": "r²SCAN+rVV10", "starting_structure": "a measured one from the Crystallography Open Database"}, "values": {"sites": {"Ag": {"Vzz_1e21_V_per_m2": -24.2, "asymmetry": 0.27}, "C1": {"Vzz_1e21_V_per_m2": 3.01, "asymmetry": 0.45}, "C2": {"Vzz_1e21_V_per_m2": 3.05, "asymmetry": 0.43}, "C3": {"Vzz_1e21_V_per_m2": 2.17, "asymmetry": 0.72}, "C4": {"Vzz_1e21_V_per_m2": -1.94, "asymmetry": 0.73}, "C5": {"Vzz_1e21_V_per_m2": -2.31, "asymmetry": 0.54}, "C6": {"Vzz_1e21_V_per_m2": 3.43, "asymmetry": 0.56}, "P": {"Vzz_1e21_V_per_m2": 0.48, "asymmetry": 0.46}, "N1": {"Vzz_1e21_V_per_m2": -9.31, "asymmetry": 0.11, "Vzz_axis": "at 80° to its shortest bond (to C)", "isotope": "14N", "quadrupole_coupling_size_MHz": 4.6, "highest_NQR_line_MHz": 3.57}, "N2": {"Vzz_1e21_V_per_m2": -9.43, "asymmetry": 0.17, "Vzz_axis": "at 57° to its shortest bond (to C)", "isotope": "14N", "quadrupole_coupling_size_MHz": 4.66, "highest_NQR_line_MHz": 3.7}, "N3": {"Vzz_1e21_V_per_m2": -6.61, "asymmetry": 0.45, "Vzz_axis": "at 61° to its shortest bond (to C)", "isotope": "14N", "quadrupole_coupling_size_MHz": 3.27, "highest_NQR_line_MHz": 2.82}, "H1": {"Vzz_1e21_V_per_m2": 2.66, "asymmetry": 0.05, "isotope": "2H", "quadrupole_coupling_size_MHz": 0.184, "highest_NQR_line_MHz": 0.14}, "H2": {"Vzz_1e21_V_per_m2": 2.69, "asymmetry": 0.05, "isotope": "2H", "quadrupole_coupling_size_MHz": 0.186, "highest_NQR_line_MHz": 0.142}, "H3": {"Vzz_1e21_V_per_m2": 2.75, "asymmetry": 0.05, "isotope": "2H", "quadrupole_coupling_size_MHz": 0.19, "highest_NQR_line_MHz": 0.145}, "H4": {"Vzz_1e21_V_per_m2": 2.8, "asymmetry": 0.04, "isotope": "2H", "quadrupole_coupling_size_MHz": 0.194, "highest_NQR_line_MHz": 0.147}, "H5": {"Vzz_1e21_V_per_m2": 2.77, "asymmetry": 0.12, "isotope": "2H", "quadrupole_coupling_size_MHz": 0.191, "highest_NQR_line_MHz": 0.149}, "H6": {"Vzz_1e21_V_per_m2": 2.8, "asymmetry": 0.09, "isotope": "2H", "quadrupole_coupling_size_MHz": 0.194, "highest_NQR_line_MHz": 0.15}, "H7": {"Vzz_1e21_V_per_m2": 2.83, "asymmetry": 0.07, "isotope": "2H", "quadrupole_coupling_size_MHz": 0.195, "highest_NQR_line_MHz": 0.15}, "F1": {"Vzz_1e21_V_per_m2": 19.0, "asymmetry": 0.03}, "F2": {"Vzz_1e21_V_per_m2": 19.0, "asymmetry": 0.01}, "F3": {"Vzz_1e21_V_per_m2": 19.1, "asymmetry": 0.02}, "F4": {"Vzz_1e21_V_per_m2": 19.0, "asymmetry": 0.02}}}, "ground_state": {"method": "r²SCAN+rVV10", "program": "dft", "energy_above_hull_meV_per_atom": 222, "magnetic_order": "none"}, "notes_on_the_results": {"notes": ["By Löwdin's projections, N1's p orbital along the axis of Vzz holds 1.61 electrons, and the two across it 1.16 each on average; N2's p orbital along the axis of Vzz holds 1.61 electrons, and the two across it 1.15 each on average; N3's p orbital along the axis of Vzz holds 1.55 electrons, and the two across it 1.18 each on average. These counts move charge from anions to cations, so they compare only between sites with like neighbours, and to about 0.03 electron. In our tests such counts followed large changes of a gradient, but not always those of about 10%.", "The remaining notes are on the crystal's structure and ground state.", "Its volume ends 5% smaller than in the measured structure from which it began. The calculation leaves out thermal and zero-point expansion."]}, "run_times": {"this_property": ["r²SCAN+rVV10 single point with electric field gradients (80 atoms, 48 k-points): 28 s on 16 vCPUs (AMD EPYC).", "r²SCAN+rVV10 single point (80 atoms, 48 k-points): 47 s on 16 vCPUs (AMD EPYC).", "Together these used 20 vCPU-minutes."]}}